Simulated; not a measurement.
{"formula": "AuGeAs", "space_group": "C2", "property": "point defect", "of": {"defect": "Si on As's site"}, "method": {"name": "r²SCAN supercell at one k-point, searched from several starting structures in PBEsol, corrected for its size, and set against HSE06's band edges", "program": "VASP 6.6.1, with our DFT code for the band edges and the permittivity, and pydefect 0.10.1 for the correction", "known_error": "Twenty-four acceptors' levels were 0.26 eV from measured ones on average, and mostly too deep; formation energies were 0.5 eV off for Schottky and Frenkel pairs, nearly all in halides, and a like calculation of neutral oxygen vacancies was 0.8 eV off."}, "notes": ["Charges from +1 to −3 were calculated, in a supercell of 48 atoms whose images lie 9.8 Å apart. There, at one mean-value k-point, away from Γ, VASP relaxed 15 defect structures with PBEsol, and then, with r²SCAN, the best at each charge that the defect held. A relaxation stops, often at its first step in the second functional, once it is predicted to gain under 4 meV more in the first or 8 meV in the second, and that gain is counted. One that runs out of steps may have up to 50 meV left. The size correction (after Kumagai and Oba) uses a static permittivity of 16 to 35 by axis.", "Only the nearest neighbours are listed, so longer bonds may be left out."], "caution": "The crystal's structure or ground state is in some doubt; see the notes after the results.", "structure": {"cell": {"a": 7.51, "b": 6.267, "c": 6.338, "beta": 118.85}, "sites": [["Au", "4c", 0.2486, 0, 0.2468], ["Ge", "4c", 0.1858, 0.3693, 0.0791], ["As", "4c", 0.1853, 0.1255, 0.5851]], "relaxed_in": "r²SCAN", "starting_structure": "a calculated one from the Materials Project"}, "values": {"host_band_gap_eV": 0.45, "stable_charges": [0, -1], "transition_levels": [{"charges": "0/-1", "above_valence_band_eV": 0.0, "below_conduction_band_eV": 0.45, "kind": "shallow acceptor"}], "formation_energy_with_fermi_level_at_valence_band_top_eV": {"0": 0.6, "-1": 0.61}, "formation_energy_with_fermi_level_in_mid_gap_eV": 0.38, "growth_for_these_energies": {"favours_the_defect": "most", "chemical_potentials_from_elements_at_0_K_eV": {"Si": -0.24, "As": -0.28}, "in_equilibrium_with": ["elemental Au", "elemental Ge", "solid AuSiAs from our own calculations"]}}, "ground_state": {"method": "r²SCAN", "program": "our DFT code", "energy_above_hull_meV_per_atom": 36, "magnetic_order": "none"}, "notes_on_the_results": {"notes": ["Aligned by the mean electrostatic potential, HSE06's valence-band top lies 0.10 eV below r²SCAN's, and its conduction-band bottom 0.10 eV above r²SCAN's, whose gap is 0.26 eV with the supercell's settings. These values leave out spin–orbit coupling, which hardly changes the ground state's gap. Unless it is said below, a deep level stays put while those edges move, so its depth changes by that edge's shift.", "The level (0/−1) is shallow: no deeper state of its hole was found by a search that began in PBEsol, and a hydrogen-like model with a calculated band mass of 0.21 free-electron masses binds it by under 0.01 eV.", "At a charge of −1, it has 1 Ge at 2.40 Å, 1 As at 2.43 Å and 2 Au at 2.45 Å, where As had 1 As at 2.45 Å, 1 Ge at 2.46 Å and 2 Au at 2.53 Å.", "The remaining notes are on the crystal's structure and ground state.", "The crystal lies 36 meV per atom above another structure of this formula, one from our own calculations in space group Cc.", "In r²SCAN, a gap as narrow as this crystal's is often half the real one, or less."]}, "run_times": {"this_property": ["Our DFT code, r²SCAN single point (6 atoms, 75 k-points): 8 s on 4 vCPUs (AMD EPYC).", "Our DFT code, HSE06 single point with band energies, 4 runs (6 atoms, 147 k-points): from 3.0 min (bands at 9 k-points) to 5.5 min (bands at 17 k-points) on 16 vCPUs (AMD EPYC), summing to 18 min.", "Our DFT code, r²SCAN single point with band energies (6 atoms, 144 k-points, bands at 4 k-points): 12 s on 4 vCPUs (AMD EPYC).", "Our DFT code, r²SCAN DFPT Γ-point phonons, permittivity and Born charges with their ground state (6 atoms, 300 k-points, 1,690-point k-mesh for the density and further k-points of its own for the field's response): 3.8 min on 16 vCPUs (AMD EPYC).", "pydefect, finite-size charge corrections, 14 runs: 2 to 3 s each on 4 vCPUs (AMD EPYC), summing to 31 s.", "Its runs, timed or not, include those on the perfect crystal, and any on an element, but not those behind its hull of competing phases."]}}